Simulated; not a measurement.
{"formula": "KSb5S8", "space_group": "Pc", "property": "the gap and the moments in a hybrid functional", "method": {"name": "a hybrid functional, starting from the crystal as relaxed in r²SCAN+rVV10", "program": "dft", "settings": {"hybrid": "r2SCANh"}, "run_in": "r²SCANh", "as_run": ["The DFT code calculated the crystal as relaxed in r²SCAN+rVV10, with no atom moved, in r²SCANh, which has 10% exact exchange at every range, with the rest of exchange and correlation from r²SCAN."], "in_general": "Bands and any moments are made self-consistent in the hybrid from the ground state's magnetic order, with atoms held and without spin–orbit coupling. The less a crystal screens, the more exact exchange it needs. In our tests against 125 nonmagnetic solids' measured gaps, HSE06 was mostly nearer where PBE0 gave under 5 eV, which averaged 0.5 too wide. PBE0 was nearer above. Beyond 6.5 eV both fell short. The DFT code gives the levels and the moments, and our own scripts find the band edges among them."}, "notes": ["The DFT code calculated the crystal as relaxed in r²SCAN+rVV10, with no atom moved, in r²SCANh, which has 10% exact exchange at every range, with the rest of exchange and correlation from r²SCAN."], "structure": {"cell": {"a": 8.183, "b": 19.437, "c": 12.074, "beta": 131.16}, "sites": [["K", "2a", 0, 0.0507, 0], ["K", "2a", 0.0763, 0.441, 0.2703], ["Sb", "2a", 0.0549, 0.1294, 0.734], ["Sb", "2a", 0.2591, 0.2606, 0.2551], ["Sb", "2a", 0.2812, 0.2274, 0.5612], ["Sb", "2a", 0.4449, 0.3709, 0.0579], ["Sb", "2a", 0.4847, 0.0457, 0.4684], ["Sb", "2a", 0.5005, 0.4574, 0.7193], ["Sb", "2a", 0.6723, 0.1505, 0.2956], ["Sb", "2a", 0.68, 0.214, 0.0029], ["Sb", "2a", 0.8725, 0.2888, 0.8129], ["Sb", "2a", 0.9149, 0.3519, 0.5328], ["S", "2a", 0.0357, 0.1587, 0.2137], ["S", "2a", 0.0596, 0.4011, 0.8543], ["S", "2a", 0.077, 0.1105, 0.5429], ["S", "2a", 0.0961, 0.4606, 0.5517], ["S", "2a", 0.2483, 0.2781, 0.7317], ["S", "2a", 0.2973, 0.2243, 0.0818], ["S", "2a", 0.413, 0.0817, 0.9563], ["S", "2a", 0.4718, 0.4033, 0.2644], ["S", "2a", 0.513, 0.3423, 0.6034], ["S", "2a", 0.5118, 0.0355, 0.2797], ["S", "2a", 0.5509, 0.4927, 0.0547], ["S", "2a", 0.6286, 0.1972, 0.4648], ["S", "2a", 0.6517, 0.1661, 0.8058], ["S", "2a", 0.8562, 0.323, 0.0057], ["S", "2a", 0.8681, 0.0172, 0.6853], ["S", "2a", 0.914, 0.2936, 0.3518]], "relaxed_in": "r²SCAN+rVV10", "starting_structure": "a calculated one from the Materials Project"}, "values": {"band_gap_by_r²SCANh_in_eV": 2.26}, "notes_on_the_results": {"notes": ["Band gap (r²SCANh): 2.26 eV, indirect, from a point near k = (0.26, 0, 0.16) to a point near k = (0.17, 0.03, 0.15). At their nearest, the two edges' k-points lie 0.09 Å⁻¹ apart. The least direct gap is 2.28 eV, at a point near k = (0.23, 0.06, 0.14). r²SCAN+rVV10's own gap is 1.77 eV, and its least direct gap is 1.79 eV. Here k is in the reciprocal axes of the conventional cell."]}, "run_times": {"this_calculation": ["r²SCANh single point with band energies (56 atoms, 4 k-points, bands at 9 k-points): 9.4 min on 32 vCPUs (Intel Xeon)."]}}